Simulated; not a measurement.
{"formula": "Mg(OH)2", "space_group": "P-3m1", "property": "relaxed structure and ground state", "method": {"name": "revPBE+D3", "program": "dft", "in_general": "The crystal is relaxed with density functional theory in a plane-wave PAW code, using revPBE+D3, with spin. That is revPBE, a GGA functional, with the D3(BJ) correction for dispersion forces. DFT starts from a learned potential's guess (PET-MAD or PET-OMat) where that lies near the starting structure, and from the starting structure too where the guess goes far. A few collinear magnetic orders are tried wherever a moment survives, and the relaxation keeps the starting symmetry unless such an order lowers it. All this is at 0 K, for perfectly ordered crystals, without zero-point energy, spin–orbit coupling or a Hubbard U."}, "values": {"volume_Å3_per_atom": 7.9, "density_g_per_cm3": 2.45, "formation_energy_eV_per_atom": -1.723, "band_gap_eV": 4.73, "least_direct_gap_eV": 4.73, "magnetic_order": "none"}, "structure": {"cell": {"a": 3.162, "c": 4.562}, "sites": [["Mg", "1a", 0, 0, 0], ["O", "2d", "1/3", "2/3", 0.2287], ["H", "2d", "1/3", "2/3", 0.4406]], "relaxed_in": "revPBE+D3", "starting_structure": "a measured one from the Crystallography Open Database", "before_relaxation": {"space_group": "P-3m1", "cell": {"a": 3.142, "c": 4.766}, "sites": [["Mg", "1a", 0, 0, 0], ["O", "2d", "1/3", "2/3", 0.2216], ["H", "2d", "1/3", "2/3", 0.4303]]}}, "measured": ["Measured at an unlisted temperature: a = 3.142 Å and c = 4.766 Å (Neues Jahrbuch für Mineralogie. Monatshefte, page 137, 1967; COD 1000054). The relaxed volume is 3.1% smaller. In the measured cell, the relaxed fractional coordinates put every atom within 0.05 Å of its measured place."], "notes_on_the_results": {"notes": ["Relaxed Mg(OH)₂: space group P-3m1, 5 atoms in the primitive cell, 7.90 Å³ per atom, 2.45 g/cm³", "Neighbours: Mg has 6 O at 2.10 Å [MgO₆ octahedron, angles 82 to 98°]. O has 1 H at 0.97 Å and 3 Mg at 2.10 Å. H has 1 O at 0.97 Å, and faces 3 O at 2.37 Å (O–H···O 130°). The shortest Mg–Mg distance is 3.16 Å.", "The strongest bonds, judged by their lengths, form layers, and the shortest contact between those is H–H at 1.90 Å. Between atoms other than H it is O–O at 3.08 Å.", "Formation energy: −1.723 eV per atom, from hcp Mg (space group P6_3/mmc), O₂ molecules and H₂ molecules.", "Magnetism: no moments survive from a start with parallel spins.", "Band gap (revPBE+D3): 4.73 eV, direct, at Γ."]}, "run_times": {"this_calculation": ["revPBE+D3 single point (5 atoms, 245 k-points, spin-polarised): 1 s on 4 vCPUs (Intel Xeon).", "revPBE+D3 relaxation, 2 runs (5 atoms): 3 s (1,176 k-points, 2 steps) and 4 s (245 k-points, 9 steps) on 4 vCPUs (Intel Xeon).", "revPBE+D3 single point with band energies, 2 runs (5 atoms, 245 k-points): 1 s (bands at 192 k-points) and 2 s (bands at 4 k-points) on 4 vCPUs (Intel Xeon).", "s-dftd3, D3 dispersion energies at several volumes (5 atoms): 1 s on 4 vCPUs (AMD EPYC).", "Together these used 48 vCPU-seconds."]}}